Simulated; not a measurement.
{"formula": "Rb3YF7", "space_group": "Cm", "property": "effective masses", "method": {"name": "r²SCAN without spin–orbit coupling or phonons, as the bare bands' conductivity masses, averaged over each edge's carriers at 300 K", "program": "The DFT code and BoltzTraP2 26.3.1"}, "notes": ["A carrier's mass is the harmonic mean over directions.", "The distance to the next band is the least at one k-point, among the states within 0.1 eV of the edge.", "A density-of-states mass is that of one band with both spins which would hold as many carriers.", "The moments are held in their order, which a real crystal may have lost at 300 K. Another order, even of nearly the same energy, can halve or double a heavy mass.", "Values are capped at 50 mₑ. A heavier mass is only rough, and the interpolation's noise can make it far too light.", "Coordinates of k are in the reciprocal axes of the conventional cell.", "The remaining notes are on the crystal's structure and ground state.", "Where the moments lie on non-metals, the gap in r²SCAN can be far narrower than a hybrid functional's.", "r²SCAN can choose the wrong magnetic order, or give one to a crystal that really has none."], "caution": "Some of these results are doubtful; see the notes after them.", "structure": {"cell": {"a": 9.327, "b": 9.822, "c": 6.377, "beta": 131.37}, "sites": [["Rb", "2a", 0, 0, 0], ["Rb", "4b", 0.0399, 0.2641, 0.5366], ["Y", "2a", 0.4777, 0, 0.9791], ["F", "2a", 0.1935, 0, 0.5693], ["F", "2a", 0.3608, 0, 0.1805], ["F", "2a", 0.6479, 0, 0.8609], ["F", "4b", 0.246, 0.4014, 0.409], ["F", "4b", 0.4421, 0.2209, 0.9204]], "relaxed_in": "r²SCAN", "starting_structure": "a calculated one from the Alexandria database"}, "values": {"electron_mass_mₑ": 8.4, "electron_masses_by_direction_mₑ": {"along b": 6.8, "at 6° from the normal to the bc plane": 7.5, "at 6° from c": 13}, "electron_density_of_states_mass_mₑ": 3.8, "effective_density_of_conduction_states_at_300_K_per_cm3": 1.8e+20, "conduction_bottom_at": "zone-boundary point k = (0, 1, 0)", "distance_to_the_next_conduction_band_of_its_spin_eV": "over 5", "distance_to_the_conduction_bottom_of_the_other_spin_eV": "over 5", "hole_mass_mₑ": 19, "hole_masses_by_direction_mₑ": {"along b": 6.8, "at 20° from [101]": "over 50", "at 8° from [10−1]": "over 50"}, "hole_density_of_states_mass_mₑ": 15, "effective_density_of_valence_states_at_300_K_per_cm3": 1.5e+21, "valence_top_at": "zone-boundary point k = (0, 1, 0)", "distance_to_the_next_valence_band_of_its_spin_eV": 0.11, "distance_to_the_valence_top_of_the_other_spin_eV": 0.03}, "ground_state": {"method": "r²SCAN", "program": "dft", "energy_above_hull_meV_per_atom": 41, "magnetic_order": "ferromagnetic", "kind_of_order_is_decided_in_this_method": false}, "notes_on_the_results": {"notes": ["Electrons, whose edge lies at the zone-boundary point k = (0, 1, 0): 6.79 mₑ along b, 7.50 at 6° from the normal to the bc plane and 13.2 at 6° from c, with a harmonic mean of 8.42. Their density-of-states mass, that of one band with both spins which would hold as many carriers as all their valleys do, is 3.78 mₑ. At the edge's own wavevector, the next band of its spin lies 7.37 eV higher. Among the states within 0.1 eV of the edge, that vertical distance falls to about 6.20 eV. The other spin's edge lies about 5.73 eV higher.", "Holes, whose edge lies at the zone-boundary point k = (0, 1, 0): 6.75 mₑ along b, 100 at 20° from [101] and 460 at 8° from [10−1], with a harmonic mean of 18.8. Their density-of-states mass, that of one band with both spins which would hold as many carriers as all their valleys do, is 15.1 mₑ. At the edge's own wavevector, the next band of its spin lies 0.20 eV lower. Among the states within 0.1 eV of the edge, that vertical distance falls to about 0.11 eV. The other spin's edge lies about 0.03 eV lower.", "The gap of these bands, 1.37 eV, is well under HSE06's, 3.14, so their edges may be other states than the real ones, or have other shapes.", "The remaining notes are on the crystal's structure and ground state.", "The crystal's relaxation moved far from the starting structure.", "The magnetic order is undecided, since the lowest states are too close to rank with confidence.", "The gap depends on the order: in r²SCAN and on the same k-points, another state, with opposed spins and no net moment, has a gap that is 0.07 eV wider."], "on_the_method": {"known_error": "We have no test on magnets or on bands as narrow as its electrons' and holes', whose masses depend strongly on the functional, and whose real carriers often hop as small polarons."}}, "run_times": {"this_property": ["r²SCAN single point with band energies, 4 runs (11 atoms, 192 k-points, spin-polarised): from 25 s (bands at 76 k-points) to 84 s (bands at 280 k-points) on 16 vCPUs (Intel Xeon), summing to 3.8 min.", "BoltzTraP2, band interpolation and Boltzmann transport (11 atoms, 17 bands, 332 irreducible k-points): 9 s on 4 vCPUs (Intel Xeon).", "Together these used 62 vCPU-minutes."]}}